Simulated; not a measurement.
{"formula": "RbCaScBr6", "space_group": "P-31c", "property": "phonon spectrum", "method": {"name": "harmonic phonons by finite displacements in r²SCAN+rVV10", "program": "Our DFT code for the forces and phonopy 4.13 for the interpolation, with our own scripts for the force constants and sums", "known_error": "In our tests of r²SCAN, 11 of 136 crystals with a measured structure had an imaginary mode, and in 7 crystals whose lowest mode was at 20i to 73i cm⁻¹, VASP's lay within 9 cm⁻¹ of it."}, "notes": ["The LO–TO splitting is from Born charges and ε∞ found by perturbation theory in our DFT code with r²SCAN.", "The zone's boundary is listed only where a wave doubles the cell.", "A negative frequency is an imaginary one.", "Wavevectors q are in the reciprocal axes of the conventional cell.", "The remaining notes are on the crystal's structure and ground state.", "The gap of a halide in r²SCAN+rVV10 is typically 25 to 35% too narrow, by our tests."], "caution": "Some of these results are doubtful; see the notes after them.", "values": {"has_imaginary_modes": true, "most_imaginary_frequency_cm-1": -11, "most_imaginary_at": "q = (1/3, 0, 0)", "highest_frequency_cm-1": 293, "optical_frequencies_at_gamma_cm-1": [17, 19, 27, 27, 34, 34, 39, 39, 45, 54, 56, 61, 61, 65, 65, 70, 70, 74, 74, 77, 85, 86, 103, 109, 109, 110, 110, 119, 119, 125, 125, 130, 130, 132, 132, 136, 139, 167, 169, 185, 185, 198, 198, 199, 199, 237, 237, 240, 240, 263, 293], "frequencies_at_zone_boundary_cm-1": {"M": [-8, -7, 11, 19, 21, 34, 37, 40, 41, 43, 45, 46, 49, 53, 59, 66, 67, 68, 70, 74, 77, 80, 81, 87, 87, 92, 100, 100, 110, 112, 113, 114, 121, 124, 132, 134, 134, 135, 140, 144, 167, 168, 187, 187, 197, 199, 215, 222, 243, 250, 253, 255, 257, 269], "L": [5, 5, 17, 17, 26, 26, 36, 36, 44, 44, 46, 46, 54, 54, 58, 58, 67, 67, 71, 71, 81, 81, 85, 85, 92, 92, 97, 97, 112, 112, 114, 114, 123, 123, 133, 133, 135, 135, 142, 142, 168, 168, 187, 187, 198, 198, 218, 218, 246, 246, 254, 254, 264, 264], "A": [16, 16, 17, 17, 17, 17, 34, 34, 37, 37, 37, 37, 55, 55, 64, 64, 64, 64, 72, 72, 72, 72, 79, 79, 100, 100, 109, 109, 109, 109, 122, 122, 122, 122, 131, 131, 131, 131, 138, 138, 168, 168, 185, 185, 198, 198, 198, 198, 239, 239, 239, 239, 293, 293]}, "dispersion_cm-1": {"(ζ, 0, 0)": {"ζ = 0": [0, 0, 0, 17, 19, 27, 27, 34, 34, 39, 39, 45, 54, 56, 61, 61, 65, 69, 70, 70, 75, 76, 77, 85, 86, 103, 109, 109, 110, 110, 119, 119, 125, 126, 130, 130, 132, 132, 136, 139, 167, 169, 185, 185, 198, 199, 199, 225, 237, 240, 240, 263, 272, 293], "ζ = 1/4*": [-9, 11, 17, 20, 29, 30, 33, 34, 38, 39, 42, 47, 48, 52, 54, 65, 67, 69, 70, 71, 74, 76, 83, 84, 90, 96, 104, 106, 110, 112, 115, 117, 122, 124, 131, 132, 132, 134, 140, 141, 168, 168, 185, 185, 198, 199, 211, 223, 243, 245, 249, 256, 271, 273], "ζ = 1/3": [-11, 10, 12, 22, 29, 33, 34, 36, 40, 40, 42, 47, 51, 52, 53, 66, 67, 67, 70, 72, 75, 78, 83, 87, 89, 98, 101, 104, 110, 112, 114, 115, 121, 124, 132, 133, 133, 134, 140, 143, 167, 168, 187, 187, 197, 198, 214, 223, 244, 247, 253, 255, 264, 270], "ζ = 1/2": [-8, -7, 11, 19, 21, 34, 37, 40, 41, 43, 45, 46, 49, 53, 59, 66, 67, 68, 70, 74, 77, 80, 81, 87, 87, 92, 100, 100, 110, 112, 113, 114, 121, 124, 132, 134, 134, 135, 140, 144, 167, 168, 187, 187, 197, 199, 215, 222, 243, 250, 253, 255, 257, 269]}, "(ζ, ζ, 0)": {"ζ = 0": [0, 0, 0, 17, 19, 27, 27, 34, 34, 39, 39, 45, 54, 56, 61, 61, 65, 69, 70, 70, 75, 76, 77, 85, 86, 103, 109, 109, 110, 110, 119, 119, 125, 126, 130, 130, 132, 132, 136, 139, 167, 169, 185, 185, 198, 199, 199, 225, 237, 240, 240, 263, 272, 293], "ζ = 1/3*": [14, 14, 22, 22, 27, 31, 36, 36, 42, 42, 42, 46, 52, 52, 58, 58, 60, 71, 75, 75, 80, 80, 86, 86, 95, 95, 96, 98, 98, 105, 117, 120, 121, 121, 132, 132, 139, 140, 142, 142, 168, 168, 192, 194, 197, 197, 212, 212, 246, 246, 253, 253, 260, 270], "ζ = 1/2": [-8, -7, 11, 19, 21, 34, 37, 40, 41, 43, 45, 46, 49, 53, 59, 66, 67, 68, 70, 74, 77, 80, 81, 87, 87, 92, 100, 100, 110, 112, 113, 114, 121, 124, 132, 134, 134, 135, 140, 144, 167, 168, 187, 187, 197, 199, 215, 222, 243, 250, 253, 255, 257, 269]}, "(0, 0, ζ)": {"ζ = 0": [0, 0, 0, 19, 25, 27, 27, 34, 34, 39, 39, 45, 54, 56, 61, 61, 65, 65, 70, 70, 75, 75, 79, 85, 86, 108, 109, 109, 110, 110, 119, 119, 125, 125, 130, 130, 132, 132, 136, 139, 167, 169, 185, 185, 198, 198, 199, 199, 237, 237, 240, 240, 293, 293], "ζ = 1/4*": [9, 9, 10, 18, 24, 24, 27, 35, 35, 38, 38, 42, 55, 55, 62, 62, 65, 65, 70, 70, 74, 74, 79, 81, 93, 106, 109, 109, 109, 109, 120, 120, 124, 124, 130, 130, 131, 131, 137, 139, 168, 169, 185, 185, 198, 198, 198, 198, 238, 238, 240, 240, 293, 293], "ζ = 1/2": [16, 16, 17, 17, 17, 17, 34, 34, 37, 37, 37, 37, 55, 55, 64, 64, 64, 64, 72, 72, 72, 72, 79, 79, 100, 100, 109, 109, 109, 109, 122, 122, 122, 122, 131, 131, 131, 131, 138, 138, 168, 168, 185, 185, 198, 198, 198, 198, 239, 239, 239, 239, 293, 293]}}, "density_of_states": {"bin_width_cm-1": 20, "percent_of_modes": [6, 11, 11, 12, 9, 10, 12, 3, 4, 7, 3, 1, 8, 3, 0], "percent_imaginary": 0.6}, "mean_frequency_cm-1": null, "zero_point_energy_meV_per_atom": null, "vibrational_entropy_J_per_K_mol_atoms": null, "isochoric_heat_capacity_J_per_K_mol_atoms": null}, "structure": {"cell": {"a": 7.219, "c": 14.288}, "sites": [["Rb", "2b", 0, 0, 0], ["Ca", "2c", "1/3", "2/3", 0.25], ["Sc", "2d", "2/3", "1/3", 0.25], ["Br", "12i", 0.0228, 0.3848, 0.6401]], "relaxed_in": "r²SCAN+rVV10", "starting_structure": "a calculated one from the Alexandria database"}, "ground_state": {"method": "r²SCAN+rVV10", "program": "our DFT code", "energy_above_hull_meV_per_atom": 23, "magnetic_order": "none"}, "notes_on_the_results": {"notes": ["The force constants are from frozen waves at 4 distinct wavevectors, on a superlattice that is at least 14 Å across. One more wave was calculated, where the interpolation was imaginary.", "There are imaginary modes at 2 of the 5 wavevectors that were calculated. The lowest calculated mode is 11i cm⁻¹ at q = (1/3, 0, 0). It has 90% of its kinetic energy on Br. Br moves furthest. So the crystal would probably distort at 0 K, unless zero-point motion prevents it. Heat can make such a structure stable, which harmonic phonons can't show.", "The optical frequencies at Γ are without the shift of the longitudinal modes, which takes none above the highest.", "The sums over the modes don't count as values, since they need every mode to be real. With every imaginary mode, which is 0.6% of all, taken as a real one of the same size, the sums over the zone give a mean frequency of 114 cm⁻¹, a zero-point energy of 21.2 meV per atom, and at 298 K an entropy of 47.2 and a heat capacity of 24.1 J/(K·mol of atoms). The lowest gap in the spectrum runs from 144 to 167 cm⁻¹.", "The dispersion's lines are in the reciprocal axes of the conventional cell, and run from Γ up to the wave that doubles the primitive cell. A point with * is interpolated, which is least sure for the lowest branches, and can make a real mode imaginary. At ζ = 0 the longitudinal modes have their shift for that direction. Here the interpolation may well make the lowest modes too soft."]}, "run_times": {"this_property": ["Our DFT code, r²SCAN+rVV10 single point, 2 runs (18 atoms): 45 s (30 k-points) and 54 s (24 k-points) on 4 vCPUs (Intel Xeon).", "Our DFT code, r²SCAN+rVV10 single point, 77 runs: from 5 s (18 atoms, 24 k-points) to 83 s (54 atoms, 10 k-points) on 16 vCPUs, summing to 41 min.", "Our DFT code, r²SCAN DFPT permittivity and Born charges with their ground state (18 atoms, 32 k-points, further k-points of its own for the field's response): 9 s on 16 vCPUs (AMD EPYC).", "phonopy, phonon spectrum and thermal properties from given force constants (18 atoms): 10 s on 4 vCPUs (Intel Xeon).", "phonopy, phonon density of states from given force constants (18 atoms): 5 s on 4 vCPUs (Intel Xeon).", "phonopy, phonon dispersion from given force constants (18 atoms): 3 s on 4 vCPUs (Intel Xeon).", "Together these used 11 vCPU-hours."]}}